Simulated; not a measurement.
{"formula": "MnSbTe2I", "space_group": "C2/m", "property": "orbital make-up of the electronic states", "method": {"name": "r²SCAN+rVV10, with Löwdin's projections of the states", "program": "our DFT code", "known_error": "In our tests on 61 crystals, our DFT code and VASP agreed within 0.05 eV on a centre and 1 point on a share nine times in ten, but another choice of orbitals often changes a share by 10 to 60% of itself, and typically moves a centre by 0.1 eV, or by 0.3 for an early metal's d and 0.7 for a metal's p."}, "notes": ["Our DFT code projects the states on free atoms' orbitals, made orthogonal by Löwdin's method, and our own script averages over energy, so counts and shares are approximate.", "A shell's centre is the mean energy of the middle 80% of its filled states, over all its element's atoms, and its marks are the means around their 10% and 90% points. Its count includes its share of the bonds, so a formally empty shell has one too.", "Energies are from the valence-band top, and states are counted down to −12 eV, or −17 for Sb 5s, Sb 5p, Te 5s, Te 5p and I 5p. A shell may have gaps between its marks, so its centre is a mean and needn't be a level. Weight in a distant band can pull a mark far out, and the centre too.", "The shares of the highest filled and the lowest empty state are means over any states that are degenerate with them. Those within 0.3 eV can differ, since a flatter band nearby can outweigh that state.", "The rest of the states lies in shells that aren't named, such as most elements' outer s, or in no orbital, as between the atoms. Most metals' empty p shells aren't projected on, so their neighbours' counts and shares take in part of that weight.", "These states are calculated without spin–orbit coupling, which would split I 5p, Sb 5p and Te 5p.", "The remaining notes are on the crystal's structure and ground state.", "Without a U, the gap in r²SCAN+rVV10 of a compound with moments on an open d shell can be several times too narrow.", "With spin–orbit coupling a gap in r²SCAN+rVV10 is usually too narrow, so it needn't be nearer the real one than the gap without.", "r²SCAN+rVV10 can choose the wrong magnetic order, or give one to a crystal that really has none."], "caution": "The crystal's structure or ground state is in some doubt; see the notes after the results.", "values": {"filled_shells": {"Mn 3d": {"electrons_per_atom": 5.4, "centre_eV": -3.18, "lower_mark_eV": -4.1, "upper_mark_eV": -1.4}, "Sb 5s": {"electrons_per_atom": 1.9, "centre_eV": -8.83, "lower_mark_eV": -12.4, "upper_mark_eV": -2.7}, "Sb 5p": {"electrons_per_atom": 2.7, "centre_eV": null, "lower_mark_eV": null, "upper_mark_eV": -1.4}, "Te 5s": {"electrons_per_atom": 1.9, "centre_eV": -11.06, "lower_mark_eV": -12.5, "upper_mark_eV": -7.1}, "Te 5p": {"electrons_per_atom": 4.4, "centre_eV": -2.63, "lower_mark_eV": -5.3, "upper_mark_eV": -0.6}, "I 5p": {"electrons_per_atom": 5.5, "centre_eV": -2.38, "lower_mark_eV": -4.2, "upper_mark_eV": -0.9}}, "shares_within_0.3_eV_of_the_valence_band_top_percent": {"Te 5p": 65, "Mn 3d": 17, "I 5p": 7, "Sb 5p": 4, "Sb 5s": 4, "Te 5s": 1, "the rest": 2}, "shares_within_0.3_eV_of_the_conduction_band_bottom_percent": {"Sb 5p": 44, "Te 5p": 22, "Mn 3d": 17, "Te 5s": 3, "I 5p": 3, "Sb 5s": 1, "the rest": 10}, "shares_of_the_highest_filled_state_percent": {"Te 5p": 62, "Mn 3d": 14, "I 5p": 11, "Sb 5p": 4, "Sb 5s": 4, "Te 5s": 2, "the rest": 3}, "shares_of_the_lowest_empty_state_percent": {"Sb 5p": 51, "Te 5p": 25, "Te 5s": 6, "Mn 3d": 3, "I 5p": 1, "Sb 5s": 1, "the rest": 14}}, "structure": {"cell": {"a": 13.977, "b": 4.22, "c": 10.673, "beta": 89.51}, "sites": [["Mn", "2a", 0, 0, 0], ["Mn", "2c", 0, 0, 0.5], ["Sb", "4i", 0.2877, 0, 0.187], ["Te", "4i", 0.0735, 0, 0.7538], ["Te", "4i", 0.3633, 0, 0.9404], ["I", "4i", 0.3692, 0, 0.5726]], "relaxed_in": "r²SCAN+rVV10", "starting_structure": "a calculated one, made by putting other elements into a structure from the Materials Project or the Crystallography Open Database and relaxing it with the learned potential PET-OMat"}, "ground_state": {"method": "r²SCAN+rVV10", "program": "our DFT code", "energy_above_hull_meV_per_atom": 10, "magnetic_order": "antiferromagnetic"}, "notes_on_the_results": {"notes": ["Part of Sb 5p lies far down, among the s bands, which pull its lower mark down to −8.9 eV, and can pull its centre too, which comes out at −3.54 eV, so neither is given as a value.", "The remaining notes are on the crystal's structure and ground state.", "The ground state's band edges weren't searched for again with spin–orbit coupling, so its gap with that may be too wide."]}, "run_times": {"this_property": ["Our DFT code, r²SCAN+rVV10 single point with density of states (20 atoms, 54 k-points, 312-point k-mesh for the density of states, spin-polarised): 4.6 min on 16 vCPUs (Intel Xeon)."]}}